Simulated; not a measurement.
{"material": "amorphous Ge₂₅Te₄₆Se₂₉", "family": "infrared chalcogenide glasses", "design": {"base": "Te", "second": "Se", "second_percent": 29, "third": "Ge", "third_percent": 25, "fourth": null, "fourth_percent": 0}, "nominal_atomic_percent": {"Ge": 25.0, "Se": 29.0, "Te": 46.0}, "method": "One cell of this glass, which learned potentials quenched from the melt and DFT then relaxed. One cell's values scatter about the glass's. The melts were cooled under a load, which was chosen to bring six trial glasses near their measured densities. So fast a quench leaves more disorder than a real glass has, and the composition may really crystallise or unmix. The cells were relaxed in r²SCAN+rVV10 at one k-point, without spin, first by VASP and then more tightly by our DFT code, which moved this cell's atoms by up to 0.06 Å. The density, the neighbours, the spectrum and HSE06's levels are our DFT code's, of the cells as it left them. The moduli, the formation energy and any dielectric constant are VASP's, of the cells as VASP had left them. A cell counts as relaxed if no force is over 0.15 eV/Å. A learned potential proposes how the ions follow a strain or a field, and directions in which it slides are pinned. That can leave one cell's modulus a fifth too high. The moduli are Voigt's averages, an upper bound. Neighbours are counted within 0.4 Å of the sum of their covalent radii but not across four-membered rings, and their means are over the atoms. The mean bond length averages each kind of bond's median. The formation energy is from the elements' crystals and molecules, whose runs had their own cutoff and k-meshes, with no correction. The electrons' responses are plain r²SCAN's. The spectrum is our DFT code's, of independent electrons on a 2×2×2 mesh, with the empty bands raised by HSE06's shift. Tauc's line is fitted where α is 100,000 to 400,000 per cm. The index is at 1550 nm, from that spectrum alone. The index leaves out the defects' absorption, below the Tauc gap or under 0.25 eV in r²SCAN. From that cut up to the foot of the range of Tauc's fit, or to 0.2 eV above the cut if that is higher, ε₂ is capped by a curve of Tauc's form, (1 − cut/E)², which is scaled to meet the spectrum there, so that ε₂ falls to zero with no step. That shape is a choice. The cut, and the share of ε₂ that the cap keeps, are the whole glass's. A nearly gapless cell's index can be a fifth from the others'. In plain r²SCAN this cell's gap is 0.31 eV at Γ, but 0.15 eV on the spectrum's mesh, so a gap at Γ overstates its band gap.", "check_against_measurements": {"summary": "Against measurements on chalcogenide films and glasses, this method's mean error, and its root-mean-square error in a change, were: density 3% low and 4% (32 cases, and 1 with no value); Young's modulus 14% low and 20% (32 cases); index 7% high and 11% (18 cases); dielectric constant κ 4% high and 24% (8 cases, and 2 with no value); Tauc gap 22% low and 29% (27 cases). Over amorphous materials of all sorts, they were 1% high and 2% for 50 bond lengths, and 1% high and 13% for 53 coordination numbers. Between like materials the Tauc gap did no better than predicting no change. There were too few cases to judge dielectric constant κ. No formation energy or thermal conductivity was compared. The check didn't have the cap on the spectrum, or our DFT code's relaxation, spectra and levels, so the errors with those are untested.", "properties": {"density": {"bar": "met", "least_change_taken_as_resolved": "10%"}, "Young's modulus": {"bar": "missed, with an error in a change of 20%, against a bar of 13% and 44% for predicting no change", "least_change_taken_as_resolved": "22%"}, "refractive index": {"bar": "missed, with an error in a change of 11%, against a bar of 3.5% and 22% for predicting no change", "least_change_taken_as_resolved": "13%"}, "mean bond length": {"bar": "missed, with an error in a change of 2.7% among films, against a bar of 2% and 22% for predicting no change", "least_change_taken_as_resolved": "4%"}, "mean coordination number": {"bar": "missed, with an error in a change of 13% (15% among films), against a bar of 10% and 69% for predicting no change", "least_change_taken_as_resolved": "17%"}}, "failed": {"Tauc gap, between like materials": "an error in a change of 29%, against a bar of 9% and 24% for predicting no change"}}, "atoms_in_the_cell": {"Ge": 25, "Se": 29, "Te": 46}, "density_g_per_cm3": 4.887, "youngs_modulus_gpa": null, "mean_coordination": 2.52, "mean_bond_length_angstrom": 2.543, "formation_energy_ev_per_atom": -0.051, "refractive_index": null, "tauc_gap_ev": 0.857, "bulk_modulus_gpa": null, "shear_modulus_gpa": null, "hse06_gap_between_levels_at_gamma_ev": 0.444, "failures": ["It gave no response to a field. As VASP had left it, its gap in r²SCAN is under 0.25 eV, which is too narrow for a finite field."], "structure_from_the_learned_potential": {"cubic_cell_side_angstrom": 15.046, "positions_angstrom": {"Ge": [[11.049, 2.307, 14.256], [1.429, 4.266, 8.756], [4.227, 12.296, 10.091], [12.939, 5.56, 8.556], [11.463, 7.0, 5.607], [13.57, 2.047, 1.557], [1.412, 9.889, 0.593], [7.11, 14.053, 1.446], [14.27, 11.784, 2.889], [6.169, 10.572, 1.693], [8.815, 5.087, 12.753], [0.052, 7.599, 6.121], [12.612, 12.461, 6.402], [1.278, 8.441, 13.598], [2.366, 5.615, 14.199], [3.323, 0.014, 8.013], [0.482, 7.557, 10.116], [6.703, 13.738, 7.798], [5.593, 1.744, 2.824], [6.576, 9.914, 8.243], [1.921, 1.667, 3.158], [8.029, 7.228, 0.861], [9.041, 5.707, 4.152], [3.573, 3.009, 0.254], [9.896, 8.459, 12.987]], "Se": [[8.015, 11.964, 2.1], [10.86, 6.255, 13.004], [3.09, 3.653, 13.061], [2.298, 6.077, 10.262], [0.122, 6.401, 14.063], [9.509, 8.978, 0.241], [14.648, 9.408, 2.001], [6.452, 11.673, 6.635], [3.843, 2.876, 3.949], [3.494, 7.531, 13.396], [2.249, 1.078, 0.853], [8.797, 5.196, 1.828], [13.338, 7.999, 4.596], [9.53, 7.992, 4.674], [5.307, 0.362, 6.753], [11.581, 3.321, 1.31], [14.821, 5.366, 7.013], [2.968, 5.012, 1.358], [3.376, 8.982, 1.559], [0.669, 9.458, 11.572], [7.878, 8.603, 11.65], [6.263, 13.516, 10.098], [8.83, 2.873, 13.648], [2.848, 12.743, 8.236], [11.377, 7.221, 7.949], [5.848, 2.454, 0.542], [13.608, 6.256, 10.709], [11.215, 4.778, 4.753], [5.229, 14.438, 2.864]], "Te": [[5.735, 5.701, 10.267], [14.849, 11.482, 5.548], [14.807, 2.021, 14.266], [2.208, 7.79, 4.761], [3.345, 4.649, 6.925], [3.14, 12.638, 12.42], [7.144, 4.717, 5.671], [8.591, 1.839, 9.074], [7.48, 11.871, 13.214], [6.526, 14.31, 13.958], [14.041, 12.567, 10.1], [1.738, 12.464, 0.616], [5.507, 10.286, 14.227], [11.966, 11.488, 8.701], [12.798, 14.649, 2.282], [11.013, 14.691, 14.302], [1.243, 0.886, 6.734], [12.833, 3.142, 12.613], [6.748, 6.32, 13.813], [9.809, 3.447, 7.152], [11.204, 0.489, 4.356], [3.332, 1.392, 10.265], [7.832, 2.194, 4.093], [3.326, 8.754, 7.188], [9.154, 14.496, 7.712], [14.259, 12.812, 14.386], [5.982, 7.991, 6.593], [11.48, 10.304, 12.146], [8.417, 5.093, 10.159], [11.577, 11.239, 2.7], [3.937, 11.057, 2.994], [12.787, 0.046, 6.552], [12.285, 3.069, 8.518], [10.492, 14.578, 11.584], [1.547, 14.721, 11.61], [8.83, 9.899, 9.56], [10.495, 11.605, 5.196], [0.162, 9.255, 8.119], [14.922, 3.269, 3.417], [12.974, 0.039, 10.623], [8.944, 0.756, 1.864], [13.052, 10.26, 14.592], [4.651, 9.729, 10.037], [1.554, 14.467, 4.441], [6.577, 8.219, 2.748], [5.241, 3.531, 8.518]]}}, "structure_relaxed_by_dft": {"cubic_cell_side_angstrom": 15.021, "positions_angstrom": {"Ge": [[11.011, 2.365, 14.319], [1.447, 4.262, 8.839], [4.137, 12.089, 10.095], [12.909, 5.577, 8.528], [11.444, 7.004, 5.536], [13.568, 2.186, 1.623], [1.386, 9.951, 0.509], [7.167, 14.179, 1.47], [14.201, 11.721, 2.78], [6.205, 10.687, 1.644], [8.816, 5.076, 12.742], [0.101, 7.486, 6.048], [12.636, 12.332, 6.337], [1.257, 8.548, 13.495], [2.349, 5.706, 14.191], [3.298, 14.925, 8.082], [0.528, 7.554, 10.077], [6.685, 13.6, 7.856], [5.511, 1.827, 2.883], [6.625, 9.797, 8.229], [1.891, 1.718, 3.231], [7.996, 7.278, 0.743], [8.998, 5.83, 4.011], [3.543, 3.1, 0.311], [9.893, 8.442, 12.886]], "Se": [[8.059, 12.066, 2.125], [10.842, 6.233, 13.071], [3.104, 3.729, 13.085], [2.36, 6.103, 10.284], [0.111, 6.51, 14.003], [9.493, 9.025, 0.15], [14.589, 9.38, 1.9], [6.485, 11.556, 6.63], [3.79, 2.926, 4.06], [3.49, 7.618, 13.392], [2.265, 1.144, 0.914], [8.779, 5.255, 1.716], [13.363, 7.913, 4.53], [9.568, 8.087, 4.554], [5.278, 0.222, 6.798], [11.583, 3.452, 1.364], [14.808, 5.291, 7.013], [2.903, 5.102, 1.396], [3.398, 9.102, 1.455], [0.667, 9.515, 11.447], [7.872, 8.566, 11.572], [6.163, 13.325, 10.126], [8.794, 2.891, 13.68], [2.749, 12.616, 8.248], [11.381, 7.251, 7.886], [5.831, 2.599, 0.636], [13.65, 6.212, 10.671], [11.071, 4.779, 4.732], [5.291, 14.486, 2.915]], "Te": [[5.837, 5.566, 10.149], [14.866, 11.365, 5.406], [14.782, 2.049, 14.295], [2.232, 7.565, 4.643], [3.392, 4.613, 7.035], [3.17, 12.454, 12.493], [6.928, 4.983, 5.382], [8.582, 1.754, 9.229], [7.662, 11.959, 13.275], [6.554, 14.351, 13.959], [13.987, 12.717, 9.933], [1.58, 12.545, 0.537], [5.614, 10.357, 14.148], [12.047, 11.296, 8.617], [12.844, 14.761, 2.33], [10.867, 14.728, 14.627], [1.291, 0.894, 6.797], [12.773, 3.128, 12.639], [6.709, 6.319, 13.704], [9.75, 3.288, 7.218], [11.176, 0.437, 4.427], [3.179, 1.214, 10.367], [7.652, 2.284, 4.301], [3.41, 8.544, 7.065], [9.131, 14.356, 7.926], [14.146, 12.684, 14.152], [6.102, 8.002, 6.312], [11.616, 10.094, 11.947], [8.534, 5.041, 10.15], [11.514, 11.264, 2.558], [3.927, 11.187, 2.861], [12.84, 14.932, 6.519], [12.145, 3.105, 8.586], [10.197, 14.42, 11.911], [1.433, 14.432, 11.628], [8.844, 9.938, 9.538], [10.525, 11.489, 5.109], [0.33, 9.191, 7.991], [14.909, 3.362, 3.516], [12.672, 14.992, 10.893], [8.964, 0.997, 1.934], [13.082, 10.061, 14.446], [4.617, 9.513, 9.914], [1.486, 14.486, 4.474], [6.577, 8.283, 2.64], [5.232, 3.309, 8.581]]}}, "structure_as_vasp_had_left_it": {"cubic_cell_side_angstrom": 15.024, "positions_angstrom": {"Ge": [[11.012, 2.356, 14.324], [1.459, 4.252, 8.845], [4.128, 12.091, 10.1], [12.911, 5.571, 8.527], [11.445, 6.997, 5.527], [13.568, 2.197, 1.619], [1.388, 9.965, 0.499], [7.161, 14.183, 1.476], [14.211, 11.732, 2.771], [6.201, 10.693, 1.645], [8.828, 5.078, 12.743], [0.105, 7.476, 6.039], [12.641, 12.316, 6.344], [1.261, 8.559, 13.487], [2.356, 5.713, 14.185], [3.288, 14.929, 8.088], [0.528, 7.552, 10.074], [6.679, 13.597, 7.856], [5.51, 1.829, 2.885], [6.624, 9.802, 8.233], [1.886, 1.725, 3.228], [7.991, 7.278, 0.748], [8.983, 5.823, 4.019], [3.549, 3.102, 0.302], [9.886, 8.457, 12.898]], "Se": [[8.054, 12.071, 2.141], [10.851, 6.25, 13.065], [3.109, 3.733, 13.075], [2.362, 6.101, 10.298], [0.117, 6.517, 13.999], [9.496, 9.025, 0.167], [14.592, 9.385, 1.891], [6.469, 11.555, 6.625], [3.787, 2.933, 4.057], [3.499, 7.631, 13.39], [2.256, 1.149, 0.905], [8.743, 5.241, 1.725], [13.368, 7.897, 4.516], [9.568, 8.084, 4.544], [5.271, 0.221, 6.801], [11.576, 3.459, 1.359], [14.813, 5.282, 7.013], [2.917, 5.107, 1.389], [3.396, 9.108, 1.455], [0.662, 9.522, 11.438], [7.867, 8.557, 11.574], [6.16, 13.321, 10.131], [8.794, 2.891, 13.683], [2.735, 12.619, 8.249], [11.384, 7.248, 7.879], [5.836, 2.587, 0.629], [13.65, 6.212, 10.674], [11.061, 4.769, 4.731], [5.274, 14.488, 2.914]], "Te": [[5.845, 5.567, 10.147], [14.874, 11.356, 5.401], [14.791, 2.067, 14.294], [2.242, 7.539, 4.638], [3.407, 4.608, 7.04], [3.172, 12.449, 12.507], [6.922, 4.979, 5.411], [8.589, 1.733, 9.231], [7.676, 11.972, 13.284], [6.553, 14.363, 13.966], [14.018, 12.724, 9.919], [1.595, 12.561, 0.552], [5.62, 10.367, 14.146], [12.057, 11.289, 8.634], [12.851, 14.768, 2.324], [10.878, 14.72, 14.631], [1.289, 0.909, 6.798], [12.766, 3.122, 12.628], [6.714, 6.327, 13.694], [9.752, 3.277, 7.217], [11.185, 0.43, 4.437], [3.187, 1.212, 10.38], [7.65, 2.273, 4.314], [3.409, 8.542, 7.064], [9.13, 14.341, 7.905], [14.159, 12.716, 14.154], [6.113, 8.007, 6.309], [11.583, 10.147, 11.968], [8.545, 5.026, 10.147], [11.516, 11.277, 2.552], [3.919, 11.2, 2.86], [12.844, 14.917, 6.536], [12.143, 3.099, 8.606], [10.217, 14.44, 11.903], [1.428, 14.433, 11.643], [8.846, 9.94, 9.538], [10.526, 11.483, 5.108], [0.333, 9.187, 7.981], [14.911, 3.379, 3.51], [12.715, 15.004, 10.926], [8.965, 0.994, 1.945], [13.08, 10.086, 14.458], [4.607, 9.509, 9.907], [1.488, 14.493, 4.476], [6.564, 8.284, 2.641], [5.234, 3.29, 8.6]]}}, "notes_on_the_results": {"why_null": "Values of refractive_index that aren't known to be sound are left out. Values of youngs_modulus_gpa, bulk_modulus_gpa and shear_modulus_gpa that aren't known to be sound are left out."}, "run_times": ["melt and quench on a learned NEP in LAMMPS, and an anneal on PET-MAD-S 1.6, 6 runs (100 atoms): 922 to 1,188 s each on 4 vCPUs (AMD EPYC).", "r²SCAN+rVV10 relaxation in our DFT code, 6 runs (100 atoms): 131 to 925 s each on 8 vCPUs (AMD EPYC, Intel Xeon).", "r²SCAN optical spectrum and HSE06 levels in our DFT code, 6 runs (100 atoms): 134 to 414 s each on 16 vCPUs (AMD EPYC, Intel Xeon)."]}